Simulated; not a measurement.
{"material": "amorphous Sn₇₆Ga₁₆Hf₈ oxide", "family": "amorphous oxide semiconductors", "design": {"base": "Sn", "second": "Hf", "second_percent": 8, "third": "Ga", "third_percent": 16, "fourth": null, "fourth_percent": 0}, "nominal_atomic_percent": {"Ga": 5.48, "Hf": 2.74, "O": 65.75, "Sn": 26.03}, "method": "One cell of this glass, which learned potentials quenched from the melt and DFT then relaxed. One cell's values scatter about the glass's. Springs kept the hot anions from pairing. So fast a quench leaves more disorder than a real glass has, and the composition may really crystallise or unmix. VASP then calculated the cells in r²SCAN+rVV10 at one k-point, without spin. A cell counts as relaxed if no force is over 0.15 eV/Å. A learned potential proposes how the ions follow a strain or a field, and directions in which it slides are pinned. That can leave one cell's modulus a fifth too high. The moduli are Voigt's averages, an upper bound. Neighbours are counted within 1.32 times the cation's usual distance to its three nearest anions, and their means are over the cations. The mean bond length averages each kind of bond's median. The formation energy is from the elements' crystals and molecules, whose runs had their own cutoff and k-meshes, with no correction. The electrons' responses are plain r²SCAN's. ε∞ is from our DFT code, by perturbation theory on a 3×3×3 mesh, with the cells as VASP had relaxed them. The ions' part of κ is VASP's, with Born charges from a finite field at one k-point. The spectrum is VASP's, of independent electrons on a 3×3×3 mesh, with the empty bands raised by HSE06's shift. Tauc's line is fitted where α is 30,000 to 200,000 per cm, and no gap is given where it ends well below the cells' lowest transitions. The index is at 633 nm, from our DFT code's ε∞, with that spectrum's dispersion.", "check_against_measurements": {"summary": "Against measurements on dense films and bulk glasses of oxides and oxynitrides, this method's mean error, and its root-mean-square error in a change, were: density 1% low and 5% (45 cases); Young's modulus 18% low and 21% (29 cases); index 1% high and 3% (34 cases); dielectric constant κ 3% low and 37% (76 cases); Tauc gap 13% low and 23% (31 cases, and 1 with no value). Over amorphous materials of all sorts, they were 1% high and 2% for 50 bond lengths, and 1% high and 13% for 53 coordination numbers. No formation energy or thermal conductivity was compared. Those cases had ε∞ from VASP's finite field at one k-point, so the index and κ with our DFT code's ε∞ haven't been compared with measurements.", "properties": {"density": {"bar": "met", "least_change_taken_as_resolved": "12%"}, "Young's modulus": {"bar": "missed, with an error in a change of 21% (23% among films), against a bar of 11% and 64% for predicting no change", "least_change_taken_as_resolved": "26%"}, "refractive index": {"bar": "missed, with an error in a change of 4.1% among films, against a bar of 3.5% and 19% for predicting no change", "least_change_taken_as_resolved": "7%"}, "dielectric constant κ": {"bar": "missed, with an error in a change of 37% (45% among films), against a bar of 15% and 90% for predicting no change", "least_change_taken_as_resolved": "57%"}, "mean bond length": {"bar": "missed, with an error in a change of 2.7% among films, against a bar of 2% and 22% for predicting no change", "least_change_taken_as_resolved": "4%"}, "mean coordination number": {"bar": "missed, with an error in a change of 13% (15% among films), against a bar of 10% and 69% for predicting no change", "least_change_taken_as_resolved": "17%"}}}, "atoms_in_the_cell": {"Ga": 4, "Hf": 3, "O": 64, "Sn": 26}, "density_g_per_cm3": 6.659, "youngs_modulus_gpa": 126.17, "mean_coordination": 5.788, "mean_bond_length_angstrom": 2.058, "formation_energy_ev_per_atom": -1.939, "static_dielectric_constant": 15.309, "refractive_index": 2.091, "bulk_modulus_gpa": 116.264, "shear_modulus_gpa": 47.823, "electronic_dielectric_constant": 4.192, "hse06_gap_between_levels_at_gamma_ev": 2.825, "failures": [], "structure_from_the_learned_potential": {"cubic_cell_side_angstrom": 10.728, "positions_angstrom": {"Ga": [[5.762, 6.64, 10.544], [4.03, 9.495, 4.319], [8.101, 5.789, 1.98], [1.276, 9.957, 6.205]], "Hf": [[6.689, 0.46, 4.266], [10.12, 0.608, 8.525], [9.428, 3.972, 7.818]], "O": [[10.046, 5.769, 4.515], [8.234, 10.215, 8.369], [5.943, 2.344, 9.402], [7.391, 0.644, 2.396], [2.795, 1.594, 9.573], [1.851, 6.329, 5.131], [3.891, 6.302, 0.322], [8.057, 4.311, 3.186], [4.629, 0.544, 4.443], [9.119, 7.789, 6.954], [8.66, 2.125, 8.261], [5.154, 5.351, 9.189], [3.321, 4.16, 5.887], [1.129, 8.262, 7.017], [4.664, 3.533, 1.162], [10.399, 9.429, 9.435], [7.128, 6.208, 5.632], [5.813, 9.479, 3.331], [7.352, 7.242, 2.691], [9.844, 10.015, 1.941], [2.563, 1.705, 6.287], [1.064, 4.278, 2.982], [3.349, 7.752, 8.713], [1.64, 0.36, 2.064], [8.775, 3.659, 5.748], [10.549, 1.377, 10.441], [4.646, 6.545, 6.84], [8.142, 5.26, 8.383], [8.083, 9.471, 4.51], [4.952, 1.725, 6.899], [7.446, 0.751, 6.162], [6.26, 2.44, 4.475], [0.558, 2.814, 5.112], [0.214, 8.064, 4.165], [1.172, 6.782, 9.423], [6.889, 5.336, 0.609], [3.108, 2.636, 3.447], [1.63, 10.548, 8.055], [6.343, 3.906, 6.84], [2.514, 9.378, 0.068], [9.036, 7.074, 10.583], [10.117, 2.064, 2.894], [2.869, 8.983, 2.964], [7.798, 9.945, 0.19], [1.805, 4.861, 0.271], [6.589, 7.581, 9.001], [0.254, 5.052, 7.016], [5.117, 4.669, 4.195], [9.95, 5.659, 1.861], [3.342, 9.538, 6.108], [10.226, 10.602, 6.606], [8.165, 2.651, 0.685], [4.829, 0.515, 1.106], [10.302, 4.272, 9.749], [2.414, 4.064, 8.552], [1.243, 10.632, 4.476], [0.435, 2.457, 8.046], [1.154, 7.546, 1.599], [5.274, 8.228, 0.854], [4.692, 7.665, 4.451], [3.055, 6.016, 2.806], [4.705, 10.163, 8.546], [6.366, 8.849, 6.292], [2.074, 2.49, 1.046]], "Sn": [[0.749, 9.417, 2.813], [0.881, 6.289, 3.253], [1.18, 3.006, 10.002], [8.419, 9.634, 6.453], [1.531, 8.725, 9.036], [3.803, 5.952, 4.966], [6.382, 3.352, 0.288], [0.007, 6.904, 6.078], [1.628, 3.508, 6.702], [8.445, 8.597, 9.549], [6.248, 9.914, 1.386], [9.143, 1.029, 1.316], [6.419, 5.82, 7.629], [6.759, 2.014, 7.643], [3.088, 5.78, 9.278], [6.748, 7.855, 4.434], [4.684, 8.554, 7.384], [2.955, 4.137, 1.915], [4.296, 2.507, 5.089], [10.678, 5.977, 0.047], [3.265, 7.837, 1.393], [2.973, 0.632, 0.602], [1.317, 1.725, 3.544], [3.464, 0.788, 7.852], [6.977, 4.29, 4.905], [9.89, 3.816, 3.995]]}}, "structure_relaxed_by_dft": {"cubic_cell_side_angstrom": 10.709, "positions_angstrom": {"Ga": [[5.742, 6.626, 10.524], [4.013, 9.472, 4.341], [8.082, 5.783, 1.968], [1.287, 9.952, 6.2]], "Hf": [[6.682, 0.465, 4.24], [10.105, 0.61, 8.514], [9.4, 3.961, 7.799]], "O": [[10.017, 5.765, 4.517], [8.21, 10.214, 8.339], [5.928, 2.312, 9.386], [7.394, 0.652, 2.376], [2.799, 1.595, 9.555], [1.843, 6.295, 5.139], [3.878, 6.279, 0.335], [8.047, 4.302, 3.176], [4.62, 0.532, 4.441], [9.103, 7.792, 6.965], [8.645, 2.116, 8.253], [5.141, 5.316, 9.175], [3.335, 4.14, 5.872], [1.131, 8.249, 7.01], [4.649, 3.513, 1.167], [10.369, 9.401, 9.406], [7.106, 6.201, 5.619], [5.807, 9.468, 3.318], [7.328, 7.242, 2.673], [9.826, 9.994, 1.927], [2.548, 1.687, 6.279], [1.057, 4.275, 2.978], [3.35, 7.733, 8.713], [1.636, 0.354, 2.05], [8.754, 3.654, 5.74], [10.536, 1.373, 10.421], [4.632, 6.534, 6.83], [8.12, 5.261, 8.367], [8.083, 9.453, 4.481], [4.941, 1.7, 6.895], [7.458, 0.775, 6.119], [6.224, 2.439, 4.445], [0.56, 2.813, 5.101], [0.228, 8.056, 4.172], [1.158, 6.764, 9.394], [6.866, 5.319, 0.605], [3.097, 2.629, 3.446], [1.62, 10.534, 8.067], [6.331, 3.879, 6.824], [2.518, 9.361, 0.072], [8.994, 7.045, 10.54], [10.093, 2.063, 2.885], [2.858, 8.959, 2.975], [7.785, 9.899, 0.167], [1.799, 4.857, 0.273], [6.53, 7.584, 8.941], [0.254, 5.043, 7.014], [5.121, 4.705, 4.15], [9.934, 5.666, 1.861], [3.356, 9.537, 6.157], [10.219, 10.603, 6.584], [8.15, 2.652, 0.667], [4.833, 0.515, 1.107], [10.274, 4.259, 9.731], [2.412, 4.056, 8.532], [1.256, 10.614, 4.465], [0.429, 2.452, 8.029], [1.15, 7.537, 1.59], [5.263, 8.214, 0.85], [4.679, 7.656, 4.443], [3.043, 6.014, 2.81], [4.715, 10.149, 8.582], [6.355, 8.873, 6.266], [2.064, 2.49, 1.052]], "Sn": [[0.747, 9.394, 2.799], [0.877, 6.284, 3.255], [1.18, 3.002, 9.984], [8.419, 9.636, 6.42], [1.531, 8.706, 9.029], [3.799, 5.944, 4.957], [6.359, 3.337, 0.28], [0.009, 6.891, 6.08], [1.63, 3.501, 6.687], [8.427, 8.568, 9.489], [6.253, 9.89, 1.376], [9.138, 1.036, 1.306], [6.393, 5.788, 7.607], [6.749, 1.988, 7.627], [3.079, 5.762, 9.273], [6.733, 7.849, 4.42], [4.73, 8.536, 7.43], [2.947, 4.133, 1.924], [4.274, 2.469, 5.09], [10.652, 5.966, 0.042], [3.265, 7.828, 1.397], [2.978, 0.643, 0.604], [1.307, 1.717, 3.533], [3.462, 0.763, 7.843], [6.952, 4.282, 4.881], [9.871, 3.813, 3.995]]}}, "run_times": ["r²SCAN response to a field in our DFT code, 4 runs (97 to 102 atoms): 33 to 37 s each on one H100."]}